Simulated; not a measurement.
{"formula": "Na2AgNiO4", "space_group": "P2/m", "property": "magnetic ground state among collinear orders", "method": {"name": "r²SCAN+U (U = 2.4 eV on Ni)", "program": "dft", "known_error": "On oxides and halides with a U in our tests, it told rightly whether a magnet has a net moment or is an antiferromagnet in 158 of 184, missed measured ordered moments by 0.3 μB on average, and gave an order to 10 of 11 that really have none. Its competing phases and elements may have used any of our builds. Put on one zero, their energies agreed within 0.13 meV per atom in nine of ten, but about one magnetic run in fifty ended in another state."}, "notes": ["The moments are spins alone, and a site's is that within a sphere whose radius is about 0.4 of its atom's shortest bond.", "A label such as O1 counts that element's sites, in the structure's order.", "In our tests on oxides, the gap in r²SCAN with a U missed measured ones by 0.5 eV on average, and was about as often too wide as too narrow."], "caution": "Some of these results are doubtful; see the notes after them.", "structure": {"cell": {"a": 5.791, "b": 2.919, "c": 5.973, "beta": 116.26}, "sites": [["Na", "1a", 0, 0, 0], ["Na", "1f", 0, 0.5, 0.5], ["Ag", "1e", 0.5, 0.5, 0], ["Ni", "1g", 0.5, 0, 0.5], ["O", "2m", 0.308, 0, 0.7596], ["O", "2n", 0.2798, 0.5, 0.3171]], "relaxed_in": "r²SCAN+U (U = 2.4 eV on Ni)", "starting_structure": "a calculated one from the Alexandria database"}, "values": {"magnetic_order": "ferromagnetic", "kind_of_order_is_decided_in_this_method": false, "net_moment_μB_per_formula_unit": 1.0, "magnetisation_T": 0.13, "site_moments_μB": {"Ni": 1.09, "O1": 0.05, "O2": -0.13}, "list_of_orders": [{"order": "parallel spins", "energy_meV_per_magnetic_atom": 0}, {"order": "spins opposed in none of the Ni–Ni pairs at 2.92 Å, all at 5.79 Å and none at 5.97 Å", "energy_meV_per_magnetic_atom": 0.2}, {"order": "spins opposed in none of the Ni–Ni pairs at 2.92 Å, none at 5.79 Å and all at 5.97 Å", "energy_meV_per_magnetic_atom": 0.3}, {"order": "spins opposed in none of the Ni–Ni pairs at 2.92 Å, all at 5.79 Å and all at 5.97 Å", "energy_meV_per_magnetic_atom": 0.8}, {"order": "spins opposed in all of the Ni–Ni pairs at 2.92 Å, all at 5.79 Å and all at 5.97 Å", "energy_meV_per_magnetic_atom": 10.9}]}, "ground_state": {"method": "r²SCAN+U", "program": "dft", "energy_above_hull_meV_per_atom": 79}, "notes_on_the_results": {"notes": ["By their coarse meshes of k-points, the list's energies can be several meV off.", "The magnetic order is undecided, since the lowest states are too close to rank with confidence. One of them has opposed spins and no net moment, and the values are for another.", "This is the lowest state found from 11 collinear starts. The list's distances and energies, per Ni, are from rougher runs with fewer k-points, on the structure relaxed from parallel spins. With the full k-points, and relaxed only where that promised a gain, the best other state lies 0.2 meV per Ni higher. The gap depends on the order: in r²SCAN+U and on the same k-points, another state, with opposed spins and no net moment, has a gap that is 0.11 eV wider. The list leaves out further states, from +5.2 up.", "The electrons with a U may settle in several states, and this is the lowest that a search found in this cell."]}}